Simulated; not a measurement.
{"formula": "PdPt", "space_group": "Pmmn", "property": "relaxed structure and formation energy", "method": {"name": "r²SCAN", "program": "dft", "known_error": "On alloys and other crystals with few anions or none in our tests, it missed measured formation enthalpies by 0.05 eV per atom and volumes by 1.5% on average. Its competing phases and elements may have used any of our builds. Put on one zero, their energies agreed within 0.13 meV per atom in nine of ten, but about one magnetic run in fifty ended in another state."}, "notes": ["A learned potential took the relaxation's first steps, and DFT finished it. No distortion of lower symmetry was looked for, except any that an order of spins or orbitals brings, so the crystal may be unstable against one.", "The values with spin–orbit coupling rest on a further run, with no atom moved and the spins started along c. All the others leave it out.", "The hull is built from a list of measured and predicted phases of these elements, in the same method. Most of those were relaxed by a learned potential and then loosely by DFT, which in a few left the potential's cell as it was.", "In our tests the cohesive energies of 22 transition metals missed by 0.4 eV per atom on average, and a compound carries its elements' errors in proportion.", "The states at the Fermi level are averaged over about 0.1 eV.", "The formation energy is relative to fcc Pd (ferromagnetic in r²SCAN, unlike the real metal; the moments lower that metal by about 10 meV per Pd atom) and fcc Pt."], "caution": "Some of these results are doubtful; see the notes after them.", "structure": {"origin_choice": 2, "cell": {"a": 2.773, "b": 3.933, "c": 5.548}, "sites": [["Pd", "2a", 0.25, 0.25, 0.1251], ["Pt", "2a", 0.25, 0.25, 0.6237]], "relaxed_in": "r²SCAN", "before_relaxation": {"source": "a calculated one from the Alexandria database", "space_group": "Pmmn", "origin_choice": 2, "cell": {"a": 2.789, "b": 3.967, "c": 5.6}, "sites": [["Pd", "2a", 0.25, 0.25, 0.1254], ["Pt", "2a", 0.25, 0.25, 0.6237]]}}, "values": {"formation_energy_eV_per_atom": -0.025, "energy_above_hull_meV_per_atom": 15, "cohesive_energy_eV_per_atom": 4.92, "band_gap_eV": 0.0, "states_at_fermi_level_per_eV_per_atom": 1.34, "unenhanced_sommerfeld_coefficient_mJ_per_K2_per_mol_of_atoms": 3.16, "density_g_per_cm3": 16.55, "volume_Å3_per_atom": 15.13, "magnetic_order": "ferromagnetic", "kind_of_order_is_decided_in_this_method": true, "net_moment_μB_per_formula_unit": 0.86, "formation_energy_with_spin_orbit_eV_per_atom": -0.03, "band_gap_with_spin_orbit_eV": 0.0, "dimensions_of_bonding": 3, "is_polar": false, "nearest_neighbours_Å": {"Pd–Pt": 2.77}, "neighbours": {"Pd": "6 Pt (1 at 2.77 and 5 at 2.78 Å) and 6 Pd (2 at 2.77 and 4 at 2.78 Å) [cuboctahedron]", "Pt": "6 Pd (1 at 2.77 and 5 at 2.78 Å) and 6 Pt at 2.77 Å [cuboctahedron]"}, "lowest_mixture_of_other_formulas": [{"formula": "Pd5Pt3", "space_group": "R-3m", "share_of_atoms": 0.5, "formation_energy_eV_per_atom": -0.035, "structure_is_from": "Alexandria"}, {"formula": "Pd3Pt5", "space_group": "R-3m", "share_of_atoms": 0.5, "formation_energy_eV_per_atom": -0.036, "structure_is_from": "Alexandria"}], "energy_above_that_mixture_meV_per_atom": 11}, "notes_on_the_results": {"notes": ["The crystal lies 15 meV per atom above another structure of this formula, one from the Materials Project in space group R-3m. That structure has a formation energy of −0.040 eV per atom and 15.1 Å³ per atom, and is listed with 2 atoms in its primitive cell. On its own mesh of k-points, that structure's gap is zero in r²SCAN.", "DFT often gives a metal weak moments that the real one lacks, so this one's may not be real.", "Its states at the Fermi level have no value with spin–orbit coupling, since the ground state and the further runs with it and without it don't all have the same net moment, which may or may not be the coupling's doing.", "The moments vanish in a run with spin–orbit coupling, so the magnetic order that is given may exist only without it."]}, "run_times": {"relaxation_and_ground_state": ["The learned potential PET-MAD, first guess at the structure, which DFT may not use (4 atoms): 9 s on 4 vCPUs (Intel Xeon).", "r²SCAN single point, 23 runs: from 7 s (4 atoms, 540 k-points, light settings) to 24 s (8 atoms, 280 k-points, spin-polarised, light settings) on 4 vCPUs (Intel Xeon), summing to 6.5 min.", "r²SCAN single point, 4 runs (8 atoms, spin-polarised, light settings): from 3 s (325 k-points) to 12 s (320 k-points) on 16 vCPUs, summing to 35 s.", "r²SCAN relaxation, 3 runs (4 atoms): from 11 s (3,510 k-points, 7 steps) to 17 s (600 k-points, spin-polarised, 6 steps) on 16 vCPUs, summing to 43 s.", "r²SCAN relaxation (4 atoms, 600 k-points, 5 steps): 14 s on 4 vCPUs (Intel Xeon).", "r²SCAN single point, 2 runs (4 atoms, 540 k-points, spin-polarised, light settings): 56 to 69 s each on 4 vCPUs (Intel Xeon).", "r²SCAN single point with band energies (4 atoms, 3,510 k-points, bands at 551 k-points, spin-polarised): 31 s on 16 vCPUs (Intel Xeon).", "r²SCAN single point with density of states (4 atoms, 2,592 k-points, spin-polarised): 19 s on 16 vCPUs (Intel Xeon).", "r²SCAN+SOC single point with density of states, 2 runs (4 atoms, 2,592 k-points): 68 to 89 s each on 16 vCPUs (Intel Xeon).", "r²SCAN+SOC single point with density of states (4 atoms, 2,592 k-points): 18 min on 16 vCPUs (Intel Xeon).", "Together these used 6.7 vCPU-hours."]}}